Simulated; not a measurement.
{"formula": "FeTiSbO6", "space_group": "P4_2nm", "property": "band gap and magnetic moments under pressure", "method": {"name": "r²SCAN+U (U = 2.5 eV on Fe and 1.4 eV on Ti), from cells of slightly less and more volume with the shape and atoms relaxed, at 0 K", "program": "dft", "known_error": "In our tests of r²SCAN on nine mostly stiff crystals without moments, the gap's dE/d ln V was on average 1.0 eV from the measured one and its dE/dP 7 meV per GPa, though a soft crystal's error per GPa can be many times that, and those tests say nothing of a magnet's slopes."}, "notes": ["The slopes leave out spin–orbit coupling, which can change them.", "The remaining notes are on the crystal's structure and ground state.", "In our tests on oxides, the gap in r²SCAN with a U missed measured ones by 0.5 eV on average, and was about as often too wide as too narrow.", "r²SCAN+U can choose the wrong magnetic order, or give one to a crystal that really has none."], "structure": {"cell": {"a": 4.633, "c": 9.134}, "sites": [["Fe", "2a", 0, 0, 0], ["Ti", "2a", 0, 0, 0.3304], ["Sb", "2a", 0, 0, 0.6666], ["O", "4c", 0.1919, 0.1919, 0.4989], ["O", "4c", 0.1963, 0.1963, 0.171], ["O", "4c", 0.1983, 0.1983, 0.8299]], "relaxed_in": "r²SCAN+U (U = 2.5 eV on Fe and 1.4 eV on Ti)", "starting_structure": "a calculated one from the Materials Project"}, "values": {"gap_slope_with_pressure_meV_per_GPa": 12.0, "gap_slope_with_log_volume_eV": -2.54, "least_direct_gap_slope_with_log_volume_eV": -2.54, "log_moment_slope_with_log_volume": 0.04, "hydrostatic_bulk_modulus_GPa": 212}, "ground_state": {"method": "r²SCAN+U", "program": "dft", "energy_above_hull_meV_per_atom": 6, "band_gap_eV": 2.16, "band_gap_with_spin_orbit_eV": 2.16, "magnetic_order": "antiferromagnetic"}, "notes_on_the_results": {"notes": ["With 2% less and more volume (steps of 0.02 in ln V), and the shape and atoms relaxed, in the same magnetic order, the pressure changes by +4.46 and −4.03 GPa, which is a bulk modulus of 212 GPa. Each 1% of volume changes a by 0.40% and c by 0.20%.", "The r²SCAN+U gap changes by +53 meV when squeezed and by −49 meV when stretched, so dE/d ln V is −2.54 eV and dE/dP is 12.0 meV per GPa.", "The gap stays direct, so the least direct gap has nearly the same slope.", "The integral of the spin density's size, which is 0.55 μB per atom, changes by −0.09% when squeezed and by +0.08% when stretched, so d ln m/d ln V is 0.04."]}, "run_times": {"this_property": ["r²SCAN+U relaxation in a fixed cell, 7 runs (36 atoms, 108 k-points, spin-polarised): from 2.0 min (2 steps) to 4.2 min (5 steps) on 16 vCPUs (AMD EPYC), summing to 24 min.", "r²SCAN+U single point with band energies, 3 runs (36 atoms, 108 k-points, spin-polarised): from 69 s (bands at 46 k-points) to 2.1 min (bands at 68 k-points) on 16 vCPUs (AMD EPYC), summing to 5.2 min.", "Together these used 7.7 vCPU-hours."]}}